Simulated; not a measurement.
{"formula": "YHfNi2As2", "space_group": "P6_3/mmc", "property": "Bader charges", "method": {"name": "r²SCAN, with Bader's analysis of the density", "program": "our DFT code", "known_error": "In our tests on over 100 crystals, our DFT code's and VASP's mean charges of an element differed by 0.01 e in the median, and by about 0.3 e at most, in perchlorates, where our DFT code's match a calculation with all the electrons."}, "notes": ["A Bader charge is not an oxidation state: in a salt it's usually smaller, and in an alloy it also counts how the atoms share the space.", "Our own script averages the atoms' charges, and gives any maximum of the density on a bond between two like atoms of a non-metal or metalloid to those atoms.", "Electrons between the atoms, as in an electride, count as an atom's unless the density has a maximum there.", "The values leave out spin–orbit coupling."], "structure": {"cell": {"a": 3.959, "c": 14.895}, "sites": [["Y", "2a", 0, 0, 0], ["Hf", "2b", 0, 0, 0.25], ["Ni", "4f", "1/3", "2/3", 0.1587], ["As", "4f", "1/3", "2/3", 0.6229]], "relaxed_in": "r²SCAN", "starting_structure": "a calculated one from the Open Quantum Materials Database"}, "values": {"mean_charges_e": {"Y": 1.74, "Hf": 1.77, "Ni": -0.59, "As": -1.16}, "mean_basin_volumes_Å3": {"Y": 15.2, "Hf": 13.1, "Ni": 14.3, "As": 22.1}}, "ground_state": {"method": "r²SCAN", "program": "our DFT code", "energy_above_hull_meV_per_atom": 0, "magnetic_order": "none"}, "run_times": {"this_property": ["Our DFT code, r²SCAN single point with Bader charges (12 atoms, 588 k-points): 47 s on 4 vCPUs (AMD EPYC)."]}}